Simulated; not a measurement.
{"formula": "KFe3(SeO4)2(OH)6", "space_group": "R-3m", "property": "surface energy and band edges", "of": {"face": "(0 1 -1 5)", "terminations": ["O (out of KFe2O4H2), with Se (out of SeO2) at 1.43 Å, 2 O (out of FeO4) at 1.55 Å, O at 2.67 Å, KFe2O3H2 (out of KFe2O4H2) at 3.15 Å and O at 3.64 Å beneath it as cut", "O (out of KFe2O4H2), with 2 H at 1.27 Å, SeO2 at 1.41 Å, FeO2 (out of FeO4) at 1.57 Å, 2 O (out of SeO2) at 1.83 Å, 2 H at 1.96 Å, O at 2.67 Å, KFe2O3H2 (out of KFe2O4H2) at 3.15 Å and O at 3.64 Å beneath it as cut"]}, "method": {"name": "r²SCAN+U (U = 2.5 eV on Fe) on a slab", "program": "dft"}, "notes": ["The cut isn't flat, but goes round some atoms.", "The cut breaks 8.8 K–O (2.89 to 2.93 Å) and 3.3 Fe–O (1.99 to 2.07 Å) bonds per nm², besides 8.8 H···O (1.94 Å) hydrogen bonds, for the two new faces together.", "The slab's two sides differ, so its energy and stress are their means, and any pair of numbers is in the order of the terminations.", "With a U, the d or f electrons at a face may have several states, and no other was sought.", "The slab is bare and stoichiometric. A learned potential (PET-OMat) chose its cut.", "The remaining notes are on the crystal's structure and ground state.", "In our tests on oxides, the gap in r²SCAN with a U missed measured ones by 0.5 eV on average, and was about as often too wide as too narrow.", "r²SCAN+U can choose the wrong magnetic order, or give one to a crystal that really has none."], "caution": "Some of these results are doubtful; see the notes after them.", "structure": {"cell": {"a": 7.427, "c": 17.516}, "sites": [["K", "3a", 0, 0, 0], ["Fe", "9d", 0.5, 0, 0.5], ["H", "18h", 0.1383, 0.8617, 0.55], ["Se", "6c", 0, 0, 0.312], ["O", "6c", 0, 0, 0.4052], ["O", "18h", 0.121, 0.879, 0.7199], ["O", "18h", 0.1258, 0.8742, 0.1393]], "relaxed_in": "r²SCAN+U (U = 2.5 eV on Fe)", "starting_structure": "a measured one from the Crystallography Open Database", "slab": {"atoms": 156, "thickness_A": 18.5, "surface_cell": {"a": 7.43, "b": 12.75, "gamma": 73.1}}}, "values": {"mean_surface_energy_J_per_m2": null, "ionisation_energy_eV": null, "electron_affinity_eV": null}, "ground_state": {"method": "r²SCAN+U", "program": "dft", "energy_above_hull_meV_per_atom": 0, "magnetic_order": "ferrimagnetic", "kind_of_order_is_decided_in_this_method": false}, "notes_on_the_results": {"notes": ["Those differ slightly, which adds to the error of any difference between the runs, and can by itself fail a check.", "As cut, the slab has an electric field inside, from a polar cut or from charge that passes between its sides, and it wasn't relaxed. Another termination of this face needn't have one. Such a field tilts a slab's levels, and makes its energy depend on its thickness. So its figures are unreliable, and none is given as a value.", "The remaining notes are on the crystal's structure and ground state.", "The magnetic order is undecided, since the lowest states are too close to rank with confidence.", "The gap depends on the order: in r²SCAN+U and on the same k-points, another state, with opposed spins and no net moment, has a gap that is 0.34 eV wider.", "A non-collinear magnetic order, of which none was calculated, is likely to be lower.", "In its magnetic order, a distortion shifts atoms by up to 0.01 Å, which is averaged out in the structure that is given."], "on_the_method": {"known_error": "None applies, since it gives no value."}}, "run_times": {"this_property": ["The learned potential PET-OMat, first guess at the structure, which DFT may not use (26 atoms): 10 s on 4 vCPUs (AMD EPYC).", "The learned potential PET-OMat, screening and relaxations of candidate slabs, 6 runs: from 8 s (at most 96 atoms) to 11 min (at most 200 atoms, 7 faces) on 16 vCPUs (AMD EPYC), summing to 27 min.", "r²SCAN+U single point (78 atoms, 9 k-points, spin-polarised, cell with vacuum): 23 min on 16 vCPUs (AMD EPYC).", "r²SCAN+U single point, 15 runs (spin-polarised): from 9 s (26 atoms, 45 k-points) to 7.5 min (156 atoms, 6 k-points, cell with vacuum) on 16 vCPUs (AMD EPYC), summing to 27 min.", "r²SCAN+U single point (156 atoms, 40 k-points, spin-polarised, cell with vacuum): 17 min on 32 vCPUs (AMD EPYC).", "r²SCAN+U relaxation in a fixed cell, 4 runs (spin-polarised, cell with vacuum): from 76 s (52 atoms, 9 k-points, 7 steps) to 6.6 min (130 atoms, 6 k-points, 6 steps) on 16 vCPUs (AMD EPYC), summing to 12 min.", "r²SCAN+U single point with band energies, 2 runs (spin-polarised, cell with vacuum): 2.2 min (78 atoms, 9 k-points, bands at 20 k-points) and 4.2 min (130 atoms, 6 k-points, bands at 14 k-points) on 16 vCPUs (AMD EPYC).", "r²SCAN+U single point with band energies (26 atoms, 3×3×3 k-mesh, bands at 1 k-point, spin-polarised): 13 s on 4 vCPUs (AMD EPYC).", "HSE06 single point with band energies (26 atoms, 3×3×3 k-mesh, bands at 5 k-points, spin-polarised): 61 s on 16 vCPUs (AMD EPYC).", "HSE06 single point (52 atoms, 4 k-points, spin-polarised, cell with vacuum): 2.1 min on 16 vCPUs (AMD EPYC).", "Together these used 35 vCPU-hours.", "These runs were for 4 cuts of its faces together."]}}